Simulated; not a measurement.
{"formula": "Ti4AuZn3", "space_group": "Pmma", "property": "a calculation that gave no result", "of": {"calculation": "magnetocrystalline anisotropy", "settings": {"functional": "r2SCAN", "self-consistent": false}}, "method": {"name": "magnetocrystalline anisotropy, for the crystal as relaxed in r²SCAN", "program": "dft"}, "notes": ["The remaining notes are on the crystal's structure and ground state.", "r²SCAN can give a metal moments that are too large, or that the real one lacks, and can choose the wrong order."], "structure": {"cell": {"a": 9.1, "b": 5.756, "c": 4.823}, "sites": [["Ti", "4g", 0, 0.2556, 0], ["Ti", "4k", 0.25, 0.2558, 0.3397], ["Au", "2c", 0, 0, 0.5], ["Zn", "2d", 0, 0.5, 0.5], ["Zn", "2e", 0.25, 0, 0.8388], ["Zn", "2f", 0.25, 0.5, 0.8374]], "relaxed_in": "r²SCAN", "starting_structure": "a calculated one from the Alexandria database"}, "ground_state": {"method": "r²SCAN", "program": "dft", "energy_above_hull_meV_per_atom": 36, "magnetic_order": "ferromagnetic"}, "notes_on_the_results": {"notes": ["The anisotropy is not settled, since the spins' response to spin–orbit coupling could not be solved."]}, "run_times": {"this_calculation": ["r²SCAN single point with force-theorem magnetic anisotropy, stopped by an error (16 atoms, 160 k-points, spin-polarised): 63 s on 16 vCPUs (Intel Xeon)."]}}